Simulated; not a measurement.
{"formula": "Ti5Co3", "space_group": "P4/mmm", "property": "Bader charges", "method": {"name": "r²SCAN, with Bader's analysis of an all-electron density by linearised augmented plane waves (LAPW), on the structure that was relaxed by PAW", "program": "The DFT code, after a first analysis in the DFT code", "known_error": "LAPW is used since a first analysis by PAW showed a very flat density between the atoms. There a small change of the density can create, remove or multiply the electrons outside the atoms, and the DFT code warns that even a small error or strain can change an atom's charge by over 1 e. We give no figure for LAPW's own error, and these values are for one functional, one volume and one k-mesh, and for its default basis. A larger basis can still change or remove a faint maximum."}, "notes": ["Sites are numbered by element in the order of the structure's list, and are given only where an element's atoms differ by 0.05 e or more.", "A Bader charge is not an oxidation state: in a salt it's usually smaller, and in an alloy it also counts how the atoms share the space.", "Our own script averages the atoms' charges, and gives any maximum of the density on a bond between two like atoms of a non-metal or metalloid to those atoms.", "Electrons between the atoms, as in an electride, count as an atom's unless the density has a maximum there.", "The remaining notes are on the crystal's structure and ground state.", "r²SCAN puts the magnetic metals Cr, Fe and Co too low in energy beside many of their compounds, so one that has been made can seem unstable, most of all where that element is among its competing phases.", "r²SCAN can give a metal moments that are too large, or that the real one lacks, and can choose the wrong order."], "values": {"mean_charges_e": {"Ti": 0.91, "Co": -1.39}, "charges_of_unlike_sites_e": {"Ti1": 1.3, "Ti2": 0.79, "Ti3": 0.82, "Co1": -1.46, "Co2": -1.35}, "mean_basin_volumes_Å3": {"Ti": 11.9, "Co": 17.5}, "electrons_outside_the_atoms_per_formula_unit": 0.37}, "structure": {"cell": {"a": 2.993, "c": 12.674}, "sites": [["Ti", "1a", 0, 0, 0], ["Ti", "2g", 0, 0, 0.237], ["Ti", "2h", 0.5, 0.5, 0.3823], ["Co", "1b", 0, 0, 0.5], ["Co", "2h", 0.5, 0.5, 0.1167]], "relaxed_in": "r²SCAN", "starting_structure": "a calculated one from the Open Quantum Materials Database"}, "ground_state": {"method": "r²SCAN", "program": "dft", "energy_above_hull_meV_per_atom": 10, "magnetic_order": "ferromagnetic"}, "notes_on_the_results": {"notes": ["The density has maxima away from the nuclei, whose 0.37 electrons per formula unit belong to no atom.", "Those maxima are faint: on the way to a nearby nucleus the density falls by at most 0.21%. The charges of a formula unit's atoms add up to the electrons outside the atoms, and so depend on them too.", "No other run in this record confirms LAPW's figures.", "The LAPW run was spin-polarised, and its cell of 8 atoms ended with an absolute magnetisation of 6.19 μB, for the first analysis's 6.10."]}, "run_times": {"this_property": ["r²SCAN single point with Bader charges (8 atoms, 784 k-points, spin-polarised): 56 s on 4 vCPUs (AMD EPYC).", "r²SCAN all-electron LAPW single point with Bader charges (8 atoms, 784 k-points, spin-polarised): 4.5 min on 4 vCPUs (Intel Xeon).", "Together these used 22 vCPU-minutes."]}}